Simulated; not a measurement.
{"material": "Pm-3n Nb₃Au(110) on I-43m Pd₁₆S₇(110)", "family": "joints between two conductors", "design": {"substrate": "Pd16S7", "film": "Nb3Au", "fit": 1}, "method": "One abrupt interface between two stoichiometric slabs in vacuum, at 0 K, with the film strained to the substrate. Indices are on the axes of each space group's standard setting. Each crystal was relaxed beforehand in r²SCAN+rVV10 in VASP. The learned potential PET-MAD ranked its faces and endings, and with D3 chose the arrangement, and but for magnetic metals and some other magnets set the film's thinning and inner displacements and each slab's far face, which DFT holds as they are. r²SCAN+rVV10 in our DFT code (PAW, 480 eV, dipole correction) relaxed up to 6 Å on each side of the interface, and the same atoms of each slab alone, for up to three pairs of endings. The values are those of the pair with the highest work of separation less the cost of its two cuts, which is the potential's less what the bare slabs gain in DFT. That pair's bare substrate is then looked up in a table, made once beforehand, of the slabs that this library's calculations relaxed for the same cut of that face. The lowest in the same cell and on the same k-mesh is taken, unless one on another mesh, or in a smaller cell that tiles this one, is clearly lower. Any with more paired anions is passed over. The table's slab is run as it stands, in this cell and on this k-mesh, and here it's 0.14 J/m² lower than the search's own. So the work of separation, the substrate's bare levels and the contact potential are that slab's. The bare film is the search's own, and may not be its lowest.", "check_against_measurements": {"summary": "The works were compared with published values for 30 pairs. The 6 pairs of solid elements, whose values rest on estimated surface energies, were 0.27 J/m² off (root mean square), but the 24 of a metal on a carbide, nitride or boride, mostly measured as liquid drops and then raised by 28% (the median by which the solid metals' calculated surface energies exceed their liquids' measured surface tensions), were 1.3 J/m² too high on average, and their differences hardly beat predicting none (1.15 against 1.26 J/m²). The work functions of 41 faces, nearly all of elements, were 0.31 eV off, and 0.11 eV too low on average. Works between other compounds, and the distance, are unchecked. About a fifth of the library was added after this comparison: most of its magnets, ordered alloys and semimetals, every crystal of over 24 atoms, and those with Pr, Nd or a noble gas.", "properties": {"work of separation": {"bar": "missed, with an error in a change of 1.18 J/m², against a bar of 0.45 and 1.44 for predicting no change", "least_change_taken_as_resolved": "1.45 J/m²"}, "contact potential": {"bar": "missed, with an error in a change of 0.41 eV, against a bar of 0.30 and 0.82 for predicting no change", "least_change_taken_as_resolved": "0.45 eV"}}}, "warnings": ["Nothing tests how far the two crystals would react in time, or whether this interface could be grown. Other faces, endings or oxygen contents can give very different values."], "caution": "Some of these results are doubtful; see the notes after them.", "substrate": {"formula": "Pd16S7", "space_group": "I-43m", "lattice_lengths_A": [8.956, 8.956, 8.956], "face": "(110)", "cells_in_the_ending": 1, "outer_planes_before_relaxing": "Pd₃, PdS at 0.6 Å, Pd₂ at 1.1 Å, S₂ at 1.7 Å", "on_the_relaxed_bare_face": "each element's outermost atom lies at a depth of 0.0 Å for S and 0.6 Å for Pd", "bare_work_function_eV": 5.07}, "film": {"formula": "Nb3Au", "space_group": "Pm-3n", "lattice_lengths_A": [5.203, 5.203, 5.203], "face": "(110)", "cells_in_the_ending": 1, "outer_planes_before_relaxing": "Nb₂, Nb₂ at 0.9 Å, Au₂ at 1.8 Å, Nb₂ at 2.8 Å", "on_the_relaxed_bare_face": "each element's outermost atom lies at a depth of 0.0 Å for Nb and 1.5 Å for Au", "note": "The lattice lengths are the unstrained crystal's, and the bare levels the strained film's.", "bare_work_function_eV": 4.19}, "fit": "3 cells of Nb₃Au(110) on 2 of Pd₁₆S₇(110), with [1-11] along [001], in 113.4 Å² and 188 atoms; the film is strained by −0.6% and −0.6% in the plane and +1.0% along its normal", "values": {"work_of_separation_J_per_m2": 4.45, "shortest_distance_across_A": 2.44, "contact_potential_eV": -0.88}, "standard_errors": {}, "definitions": {"work_of_separation_J_per_m2": "The energy to part the interface into two relaxed slabs, with the film still strained.", "shortest_distance_across_A": "The shortest distance between an atom of the substrate and one of the film.", "contact_potential_eV": "The film's work function less the substrate's, on the bare faces that join."}, "search": ["the learned potential PET-MAD, with D3's dispersion, relaxed 64 placings of 6 pairs of endings, and has a work of separation of 4.76 J/m² for this one, against its own bare slabs", "Pd₁₆S₇ ends, before relaxing and in one cell of its face, in Pd₃, PdS at 0.6 Å, Pd₂ at 1.1 Å, S₂ at 1.7 Å", "Nb₃Au ends, before relaxing and in one cell of its face, in Nb₂, Nb₂ at 0.9 Å, Au₂ at 1.8 Å, Nb₂ at 2.8 Å"], "other_endings": ["with Nb₃Au ending in Au, Nb₂ at 0.9 Å, Nb₂ at 1.8 Å, Nb₂ at 2.8 Å (the cut goes through a plane of Au₂, and leaves it partly filled, with Au), the search's own cells rank 0.19 J/m² behind in the same DFT, and that pair was taken no further", "with Pd₁₆S₇ ending in Pd₄S₃, Pd₃ at 1.5 Å, PdS at 2.1 Å, Pd₂ at 2.6 Å, the search's own cells rank 0.25 J/m² behind in the same DFT, and that pair was taken no further"], "bonding": "shortest distance across 2.44 Å (Nb–Pd, the film's atom first); contacts within 1.17 times their covalent radii and 0.7 Å of both atoms' shortest: Nb–Pd 31.7 per nm² at 2.44–3.23 Å, Nb–S 7.1 per nm² at 2.47–2.90 Å, Au–Pd 4.4 per nm² at 2.73–2.96 Å", "structure": {"cell_A": [[5.171, 7.313, 0.0], [-10.342, 7.313, 0.0], [0.0, 0.0, 40.32]], "symbols": "Pd Pd Pd Pd S S S Pd Pd Pd S Pd Pd Pd S S Pd Pd Pd S Pd Pd Pd Pd Pd Pd Pd S S S Pd Pd Pd S Pd Pd Pd S S Pd Pd Pd S Pd Pd Pd Pd Pd Pd Pd S S S Pd Pd Pd S Pd Pd Pd S S Pd Pd Pd S Pd Pd Pd Pd Pd Pd Pd S S S Pd Pd Pd S Pd Pd Pd S S Pd Pd Pd S Pd Pd Pd Nb Nb Au Au Nb Nb Nb Nb Nb Nb Au Au Nb Nb Nb Nb Nb Nb Au Au Nb Nb Nb Nb Nb Nb Au Au Nb Nb Nb Nb Nb Nb Au Au Nb Nb Nb Nb Nb Nb Au Au Nb Nb Nb Nb Nb Nb Au Au Nb Nb Nb Nb Nb Nb Au Au Nb Nb Nb Nb Nb Nb Au Au Nb Nb Nb Nb Nb Nb Au Au Nb Nb Nb Nb Nb Nb Au Au Nb Nb Nb Nb Nb Nb Au Au Nb Nb Nb Nb", "substrate_atoms": 92, "positions_from_the_learned_potential_A": [[-4.34, 7.4, 7.59], [-1.92, 5.69, 7.58], [1.34, 5.61, 7.42], [-5.51, 10.44, 7.42], [2.66, 3.76, 7.21], [-8.0, 7.3, 7.27], [-0.8, 2.21, 7.27], [0.66, 0.94, 8.75], [-0.4, 3.87, 8.83], [-6.56, 8.22, 8.83], [-5.97, 13.49, 9.31], [-8.14, 10.43, 9.36], [2.19, 5.79, 9.98], [-5.61, 11.31, 9.99], [-5.21, 9.12, 10.45], [-0.01, 5.43, 10.46], [-8.19, 7.62, 10.99], [-0.43, 2.13, 10.99], [-5.6, 14.02, 11.51], [1.77, 2.51, 11.61], [-1.32, 4.56, 12.08], [-5.6, 7.59, 12.08], [3.19, 4.5, 12.18], [0.76, 3.58, 13.62], [-7.13, 9.27, 13.66], [-3.95, 9.16, 13.61], [-0.44, 6.71, 13.65], [0.05, 0.09, 13.57], [-5.36, 10.98, 13.65], [1.75, 6.02, 13.71], [3.1, 4.55, 15.11], [-5.59, 7.54, 15.29], [-1.26, 4.51, 15.23], [1.7, 2.7, 15.6], [4.71, 6.68, 15.6], [-0.33, 2.16, 16.6], [-8.3, 7.81, 16.02], [-0.15, 5.53, 16.99], [-5.03, 9.03, 16.99], [-5.59, 11.24, 17.18], [2.07, 5.54, 17.49], [2.0, 2.86, 18.57], [-6.01, 13.41, 17.76], [-6.83, 7.79, 18.18], [-0.82, 4.03, 18.7], [-9.55, 7.58, 18.58], [3.42, 7.4, 7.59], [-4.51, 13.0, 7.58], [-6.42, 5.61, 7.42], [-2.92, 3.13, 7.42], [-5.1, 3.76, 7.21], [-0.24, 7.3, 7.27], [-3.39, 9.52, 7.27], [-1.92, 8.26, 8.75], [-2.99, 11.18, 8.83], [1.2, 8.22, 8.83], [-3.39, 6.18, 9.31], [-0.38, 10.43, 9.36], [-5.57, 5.79, 9.98], [-3.03, 3.99, 9.99], [2.54, 9.12, 10.45], [-2.59, 12.75, 10.46], [-0.43, 7.62, 10.99], [-3.02, 9.45, 10.99], [-3.01, 6.71, 11.51], [-0.81, 9.82, 11.61], [-3.91, 11.88, 12.08], [2.16, 7.59, 12.08], [-4.57, 4.5, 12.18], [-1.81, 10.91, 13.58], [0.68, 9.21, 13.69], [-1.34, 1.85, 13.74], [-8.14, 6.7, 13.56], [-2.62, 7.32, 13.64], [-2.74, 3.66, 13.68], [-5.97, 5.95, 13.64], [-4.56, 4.48, 15.04], [2.13, 7.52, 15.44], [-3.86, 11.9, 15.15], [-0.73, 9.85, 15.51], [-3.01, 6.61, 15.74], [-2.92, 9.44, 16.11], [-0.51, 7.7, 16.22], [-7.68, 5.67, 16.7], [2.72, 8.85, 17.3], [-3.03, 3.82, 17.17], [-5.45, 5.6, 17.36], [-0.29, 10.2, 17.87], [-3.16, 6.26, 18.05], [0.37, 7.55, 18.74], [-2.93, 11.25, 18.18], [-2.54, 8.6, 18.67], [-2.4, 9.34, 33.1], [-0.03, 7.44, 33.11], [-2.57, 6.54, 32.43], [0.14, 10.24, 32.43], [-2.45, 3.84, 31.51], [1.74, 8.07, 31.5], [-1.22, 8.4, 30.57], [-2.08, 10.83, 30.57], [-4.19, 3.23, 29.71], [-1.69, 1.37, 29.71], [0.93, 7.78, 28.74], [-3.37, 9.0, 28.74], [-0.78, 9.92, 27.82], [-1.66, 6.87, 27.81], [-2.94, 2.3, 26.9], [-3.81, 4.74, 26.9], [-2.52, 9.3, 25.98], [0.08, 7.48, 25.98], [-2.51, 6.56, 25.04], [0.08, 10.22, 25.04], [-2.49, 3.81, 24.07], [1.81, 8.09, 24.09], [-1.22, 8.36, 23.15], [-2.08, 10.82, 23.26], [-4.31, 3.19, 22.27], [-1.6, 1.39, 22.26], [0.95, 7.77, 21.4], [-3.37, 9.03, 21.38], [-0.87, 9.77, 20.41], [-1.58, 6.72, 20.34], [-3.01, 2.31, 19.6], [-3.99, 4.62, 19.69], [-9.3, 6.9, 33.1], [-6.93, 5.0, 33.11], [-4.3, 11.42, 32.43], [-6.76, 7.81, 32.43], [-4.18, 8.72, 31.51], [-5.15, 5.63, 31.5], [-8.11, 5.96, 30.57], [-8.98, 8.4, 30.57], [-5.92, 8.1, 29.71], [-3.41, 6.25, 29.71], [-5.96, 5.34, 28.74], [-5.09, 13.88, 28.74], [-7.67, 7.48, 27.82], [-3.38, 11.74, 27.81], [-4.67, 7.18, 26.9], [-5.53, 9.61, 26.9], [-9.41, 6.86, 25.98], [-6.81, 5.05, 25.98], [-4.24, 11.44, 25.04], [-6.82, 7.78, 25.04], [-4.22, 8.7, 24.09], [-5.06, 5.65, 24.11], [-8.14, 5.96, 23.24], [-9.02, 8.4, 23.22], [-5.97, 8.05, 22.31], [-3.35, 6.28, 22.24], [-6.04, 5.29, 21.4], [-5.12, 13.91, 21.32], [-7.75, 7.52, 20.54], [-3.33, 11.89, 20.48], [-4.74, 7.14, 19.78], [-5.3, 9.65, 19.45], [-0.68, 4.46, 33.1], [1.69, 2.56, 33.11], [-0.85, 1.67, 32.43], [1.86, 5.37, 32.43], [-5.9, 13.59, 31.51], [-6.88, 10.51, 31.5], [0.51, 3.52, 30.57], [-0.36, 5.96, 30.57], [2.7, 5.67, 29.71], [-5.13, 11.12, 29.71], [-7.69, 10.22, 28.74], [-1.65, 4.13, 28.74], [0.95, 5.04, 27.82], [0.06, 1.99, 27.81], [-6.39, 12.05, 26.9], [3.08, 7.18, 26.9], [-0.79, 4.43, 25.98], [1.81, 2.61, 25.98], [-0.79, 1.69, 25.04], [1.8, 5.35, 25.04], [4.39, 6.26, 24.06], [-6.81, 10.54, 24.06], [0.54, 3.54, 23.09], [-0.37, 5.94, 23.17], [2.62, 5.62, 22.26], [-5.03, 11.15, 22.26], [-7.64, 10.15, 21.36], [-1.68, 4.11, 21.35], [0.99, 5.11, 20.27], [0.09, 2.11, 20.35], [-6.47, 12.0, 19.73], [3.14, 7.28, 19.56]], "relaxed_positions_A": [[-4.34, 7.4, 7.59], [-1.92, 5.69, 7.58], [1.34, 5.61, 7.42], [-5.51, 10.44, 7.42], [2.66, 3.76, 7.21], [-8.0, 7.3, 7.27], [-0.8, 2.21, 7.27], [0.66, 0.94, 8.75], [-0.4, 3.87, 8.83], [-6.56, 8.22, 8.83], [-5.97, 13.49, 9.31], [-8.14, 10.43, 9.36], [2.19, 5.79, 9.98], [-5.61, 11.31, 9.99], [-5.21, 9.12, 10.45], [-0.01, 5.43, 10.46], [-8.19, 7.62, 10.99], [-0.43, 2.13, 10.99], [-5.6, 14.02, 11.51], [1.77, 2.51, 11.61], [-1.32, 4.56, 12.08], [-5.6, 7.59, 12.08], [3.19, 4.5, 12.18], [0.78, 3.61, 13.69], [-7.14, 9.31, 13.68], [-3.97, 9.13, 13.65], [-0.45, 6.68, 13.66], [0.05, 0.09, 13.55], [-5.34, 10.98, 13.67], [1.75, 6.01, 13.71], [3.19, 4.54, 15.08], [-5.62, 7.5, 15.33], [-1.28, 4.55, 15.27], [1.69, 2.78, 15.71], [4.73, 6.72, 15.58], [-0.37, 2.2, 16.58], [-8.34, 7.89, 16.02], [-0.16, 5.5, 17.05], [-5.04, 9.01, 17.04], [-5.51, 11.21, 17.23], [2.07, 5.47, 17.48], [1.97, 2.8, 18.57], [-6.06, 13.38, 17.68], [-6.93, 7.66, 18.21], [-0.89, 3.97, 18.74], [-9.63, 7.53, 18.62], [3.42, 7.4, 7.59], [-4.51, 13.0, 7.58], [-6.42, 5.61, 7.42], [-2.92, 3.13, 7.42], [-5.1, 3.76, 7.21], [-0.24, 7.3, 7.27], [-3.39, 9.52, 7.27], [-1.92, 8.26, 8.75], [-2.99, 11.18, 8.83], [1.2, 8.22, 8.83], [-3.39, 6.18, 9.31], [-0.38, 10.43, 9.36], [-5.57, 5.79, 9.98], [-3.03, 3.99, 9.99], [2.54, 9.12, 10.45], [-2.59, 12.75, 10.46], [-0.43, 7.62, 10.99], [-3.02, 9.45, 10.99], [-3.01, 6.71, 11.51], [-0.81, 9.82, 11.61], [-3.91, 11.88, 12.08], [2.16, 7.59, 12.08], [-4.57, 4.5, 12.18], [-1.8, 10.87, 13.59], [0.65, 9.21, 13.69], [-1.34, 1.86, 13.73], [-8.14, 6.71, 13.56], [-2.64, 7.28, 13.66], [-2.73, 3.67, 13.69], [-5.97, 5.96, 13.63], [-4.58, 4.49, 15.0], [2.13, 7.49, 15.45], [-3.84, 11.91, 15.16], [-0.75, 9.86, 15.53], [-3.03, 6.62, 15.78], [-2.92, 9.41, 16.14], [-0.48, 7.68, 16.2], [-7.58, 5.75, 16.62], [2.67, 8.9, 17.24], [-3.09, 3.86, 17.18], [-5.4, 5.55, 17.41], [-0.33, 10.19, 17.93], [-3.1, 6.33, 18.13], [0.32, 7.56, 18.75], [-2.85, 11.34, 18.12], [-2.68, 8.71, 18.73], [-2.46, 9.33, 33.14], [-0.08, 7.43, 33.14], [-2.63, 6.53, 32.47], [0.09, 10.23, 32.47], [-2.51, 3.83, 31.54], [1.69, 8.06, 31.54], [-1.27, 8.38, 30.61], [-2.13, 10.82, 30.61], [-4.25, 3.22, 29.75], [-1.74, 1.36, 29.75], [0.88, 7.77, 28.78], [-3.42, 8.99, 28.77], [-0.83, 9.91, 27.85], [-1.71, 6.85, 27.85], [-3.0, 2.29, 26.94], [-3.86, 4.73, 26.94], [-2.57, 9.29, 26.02], [0.03, 7.47, 26.02], [-2.56, 6.55, 25.08], [0.02, 10.21, 25.08], [-2.56, 3.81, 24.12], [1.76, 8.07, 24.13], [-1.25, 8.35, 23.2], [-2.15, 10.78, 23.25], [-4.31, 3.16, 22.33], [-1.66, 1.35, 22.32], [0.93, 7.73, 21.4], [-3.43, 8.99, 21.38], [-0.87, 9.76, 20.44], [-1.62, 6.7, 20.31], [-3.05, 2.26, 19.55], [-3.96, 4.61, 19.72], [-9.35, 6.89, 33.14], [-6.98, 4.99, 33.14], [-4.35, 11.4, 32.47], [-6.81, 7.79, 32.47], [-4.23, 8.71, 31.54], [-5.21, 5.62, 31.54], [-8.17, 5.95, 30.61], [-9.03, 8.38, 30.61], [-5.97, 8.09, 29.75], [-3.46, 6.23, 29.75], [-6.01, 5.33, 28.78], [-5.14, 13.87, 28.77], [-7.72, 7.47, 27.85], [-3.44, 11.73, 27.85], [-4.72, 7.17, 26.94], [-5.59, 9.6, 26.94], [-9.46, 6.85, 26.02], [-6.86, 5.03, 26.02], [-4.29, 11.42, 25.08], [-6.87, 7.77, 25.08], [-4.29, 8.68, 24.16], [-5.13, 5.62, 24.14], [-8.18, 5.93, 23.24], [-9.05, 8.37, 23.22], [-5.98, 8.04, 22.35], [-3.37, 6.25, 22.28], [-6.05, 5.26, 21.41], [-5.18, 13.86, 21.32], [-7.78, 7.43, 20.58], [-3.41, 11.78, 20.45], [-4.8, 7.11, 19.78], [-5.44, 9.59, 19.46], [-0.73, 4.45, 33.14], [1.64, 2.55, 33.14], [-0.9, 1.65, 32.47], [1.81, 5.35, 32.47], [-5.95, 13.58, 31.54], [-6.93, 10.5, 31.54], [0.45, 3.51, 30.61], [-0.41, 5.95, 30.61], [2.65, 5.65, 29.75], [-5.19, 11.11, 29.75], [-7.74, 10.21, 28.78], [-1.7, 4.12, 28.77], [0.89, 5.03, 27.85], [0.01, 1.98, 27.85], [-6.44, 12.04, 26.94], [3.03, 7.16, 26.94], [-0.84, 4.41, 26.02], [1.75, 2.6, 26.02], [-0.84, 1.67, 25.08], [1.75, 5.33, 25.08], [4.34, 6.25, 24.1], [-6.86, 10.5, 24.09], [0.52, 3.51, 23.15], [-0.43, 5.91, 23.21], [2.56, 5.56, 22.32], [-5.1, 11.14, 22.32], [-7.66, 10.12, 21.32], [-1.72, 4.06, 21.37], [1.01, 5.08, 20.26], [0.06, 2.05, 20.41], [-6.44, 12.0, 19.7], [3.1, 7.2, 19.55]], "largest_force_eV_per_A": 0.05}, "notes_on_the_results": {"warnings": ["Alone, the slab of Pd₁₆S₇ has rearranged, moving an atom of S by 2.3 Å. Its bare levels are that slab's, and the work is measured against it.", "The method joins the film to the table's slab again only where under 0.5 J/m² of work is left, so this joined cell is the search's own, and may not be the lowest. A lower one would have a higher work, and could have another line-up and dipole.", "The comparison with measurements had each search's own bare slabs and joined cell, so it doesn't test a work that is found this way."]}, "run_times": ["structure search with the learned potential PET-MAD and D3 (188 atoms): 673 s on 16 vCPUs (AMD EPYC).", "r²SCAN+rVV10 relaxation of a slab in our DFT code, 7 runs (92 to 188 atoms): 122 to 1,456 s each on 16 vCPUs (AMD EPYC, Intel Xeon).", "r²SCAN+rVV10 single point of a slab in our DFT code, 3 runs (188 atoms): 696 to 853 s each on 60 vCPUs (Intel Xeon).", "r²SCAN+rVV10 single point of a slab in our DFT code, 4 runs (92 to 96 atoms): 125 to 344 s each on 16 vCPUs (AMD EPYC, Intel Xeon).", "r²SCAN+rVV10 single point of the table's slab in our DFT code (92 atoms): 157 s on 16 vCPUs (AMD EPYC)."]}